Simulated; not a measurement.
{"formula": "Sc2PdPtGa4", "space_group": "Amm2", "property": "electric field gradients and quadrupole couplings", "method": {"name": "r²SCAN", "program": "our DFT code", "known_error": "These runs use's own PAW data, which differ from the ground state's."}, "notes": ["The gradients are for atoms at rest. Vzz is the tensor's principal value of largest size. A coupling is the size of eQVzz/h, for the isotope's tabulated quadrupole moment Q (Stone, IAEA, INDC(NDS)-0833, 2021). A site's number counts its element's sites in the structure's order.", "Spin–orbit coupling is left out, which can move the gradients at and beside Pt. In our tests it moved some heavy elements' by next to nothing, and Bi's in Bi₂Se₃ by over half.", "We haven't compared a gradient at Pt with measurement, so the known error doesn't cover it."], "caution": "Some of these results are doubtful; see the notes after them.", "values": {"sites": {"Sc1": {"Vzz_1e21_V_per_m2": 2.1, "asymmetry": 0.83, "isotope": "45Sc", "quadrupole_coupling_size_MHz": 11.1, "highest_NQR_line_MHz": 2.21}, "Sc2": {"Vzz_1e21_V_per_m2": -2.6, "asymmetry": 0.79, "isotope": "45Sc", "quadrupole_coupling_size_MHz": 13.9, "highest_NQR_line_MHz": 2.77}, "Pd": {"Vzz_1e21_V_per_m2": 4.54, "asymmetry": 0.14, "isotope": "105Pd", "quadrupole_coupling_size_MHz": 72.5, "highest_NQR_line_MHz": 21.7}, "Pt": {"Vzz_1e21_V_per_m2": 12.5, "asymmetry": 0.08, "Vzz_axis": "along a"}, "Ga1": {"Vzz_1e21_V_per_m2": 3.18, "asymmetry": 0.15, "isotope": "69Ga", "quadrupole_coupling_size_MHz": 13.2, "highest_NQR_line_MHz": 6.61}, "Ga2": {"Vzz_1e21_V_per_m2": 3.66, "asymmetry": 0.1, "isotope": "69Ga", "quadrupole_coupling_size_MHz": 15.1, "highest_NQR_line_MHz": 7.58}}}, "structure": {"cell": {"a": 6.49, "b": 4.237, "c": 9.78}, "sites": [["Sc", "2a", 0, 0, 0], ["Sc", "2b", 0.5, 0, 0.1677], ["Pd", "2a", 0, 0, 0.2858], ["Pt", "2b", 0.5, 0, 0.8811], ["Ga", "4c", 0.1995, 0, 0.7113], ["Ga", "4c", 0.2979, 0, 0.4553]], "relaxed_in": "r²SCAN", "starting_structure": "a calculated one from the Open Quantum Materials Database"}, "ground_state": {"method": "r²SCAN", "program": "our DFT code", "energy_above_hull_meV_per_atom": 1, "magnetic_order": "none"}, "notes_on_the_results": {"notes": ["By Löwdin's projections in our DFT code, Pt's d orbitals hold 8.95 electrons, and dxy + dx²−y² − (dxz + dyz)/2 − dz² is +0.03, with z along the axis of Vzz. These counts move charge from anions to cations, so they compare only between sites with like neighbours, and to about 0.03 electron. A positive imbalance makes Vzz more positive, but uneven p orbitals, which aren't counted, often outweigh it.", "The gradient at Pd and Pt is what is left of large parts that cancel. In our repeats of gradients over 0.3 × 10²¹ V/m² that passed our other checks, our DFT code's and VASP's sizes differed by over a quarter at 3 of 36 sites of Pd.", "At Sc1, Sc2, Pd, Ga1 and Ga2, a coarser mesh of k-points may change the gradient by up to a quarter, or by 0.04 × 10²¹ V/m² where it is small.", "Where the asymmetry is near 1, Vzz's sign and axis say little."]}, "run_times": {"this_property": ["Our DFT code, r²SCAN single point with electric field gradients (8 atoms, 3,000 k-points): 2.3 min on 4 vCPUs (Intel Xeon).", "Our DFT code, r²SCAN single point with electric field gradients on a coarser k-mesh as a check (8 atoms, 1,350 k-points): 99 s on 4 vCPUs (Intel Xeon).", "Our DFT code, r²SCAN single point (8 atoms, 648 k-points): 48 s on 4 vCPUs (AMD EPYC).", "Together these used 19 vCPU-minutes."]}}